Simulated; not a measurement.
{"formula": "Na2MnSiO4", "space_group": "Pc", "property": "refractive index and optical absorption", "method": {"name": "r²SCAN+U by independent particles, moved to HSE06's gap, without excitons, local fields, phonons or spin–orbit coupling", "program": "dft", "known_error": "We have no test on magnets, and in our tests on 54 other crystals with direct gaps over 1.2 eV, it missed the refractive index measured below the gap by 3% on average."}, "notes": ["In a magnet one shift for all transitions is crude, and those within an ion's own shell, which colour many such crystals, are missing.", "The onsets share the error of HSE06's gap. We have no test on such salts of divalent manganese, and in our tests on ten ionic halides without moments, to which it gave 4 to 6 eV, HSE06 was 1.1 to 2.6 eV narrower than the measured band gap.", "The remaining notes are on the crystal's structure and ground state.", "In our tests on oxides of divalent Mn or Ni, the gap in r²SCAN with a U was mostly too narrow, by up to 1.8 eV.", "r²SCAN+U can choose the wrong magnetic order, or give one to a crystal that really has none."], "values": {"refractive_index_at_long_wavelengths": 1.61, "electronic_permittivity": 2.58, "refractive_index_at_589_nm": 1.63, "refractive_index_at_589_nm_by_polarisation": {"at 23° from c": 1.62, "at 14° from a": 1.63, "along b": 1.63}, "birefringence_at_long_wavelengths": 0.012, "birefringence_at_589_nm": 0.013, "abbe_number": 45, "onset_of_direct_absorption_at_1_per_μm_eV": 4.3, "onset_above_band_gap_eV": 0.28, "onset_of_direct_absorption_at_10_per_μm_eV": 6.62, "direct_absorption_at_589_nm_per_μm": 0, "efficiency_of_an_ideal_solar_cell_0.5_μm_thick_by_direct_absorption_percent": 0.0}, "structure": {"cell": {"a": 5.327, "b": 5.636, "c": 8.753, "beta": 127.24}, "sites": [["Na", "2a", 0, 0.1642, 0], ["Na", "2a", 0.2517, 0.3187, 0.7554], ["Mn", "2a", 0.7369, 0.3181, 0.2472], ["Si", "2a", 0.4858, 0.1843, 0.5016], ["O", "2a", 0.1601, 0.2036, 0.4811], ["O", "2a", 0.4206, 0.2959, 0.3075], ["O", "2a", 0.5884, 0.0953, 0.0224], ["O", "2a", 0.7641, 0.3312, 0.6946]], "relaxed_in": "r²SCAN+U (U = 1.7 eV on Mn)", "starting_structure": "a calculated one from the Open Quantum Materials Database"}, "ground_state": {"method": "r²SCAN+U", "program": "dft", "energy_above_hull_meV_per_atom": 0, "magnetic_order": "antiferromagnetic"}, "notes_on_the_results": {"notes": ["Every transition is moved up by 0.98 eV, which makes the least direct gap 4.05 eV, as in HSE06. The band gap in HSE06 is 4.02 eV, and without phonons nothing is absorbed between the two.", "The transition across r²SCAN+U's least direct gap is weak: its Kane energy 2|p|²/m is 0.16 eV, as a mean over polarisations. The first transition at that point whose mean Kane energy is 1 eV or more lies 2.42 eV higher.", "Some polarisation reaches 1 per μm at 4.21 eV, and at 4.34 eV all of them do, a spread of 0.13 eV. The first polarisation lies at 23° from a and the last along b, 90° apart.", "Up to 11 eV, the mean ε₂, smoothed, has peaks of 2.4 at 8.3 eV and 2.5 at 9.2 eV."]}, "run_times": {"this_property": ["HSE06 single point with band energies (32 atoms, 16 k-points, bands at 2 k-points, spin-polarised): 1.7 min on 16 vCPUs (AMD EPYC).", "r²SCAN+U single point with independent-particle optics, 2 runs (32 atoms, 120 k-points, spin-polarised): 2.1 min (1 k-point for the optics, 69 empty bands) and 35 min (112 empty bands) on 16 vCPUs (AMD EPYC).", "Together these used 10 vCPU-hours."]}}